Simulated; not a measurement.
{"formula": "TlBr3", "space_group": "R-3", "property": "Bader charges", "method": {"name": "r²SCAN+rVV10, with Bader's analysis of the density", "program": "our DFT code", "known_error": "In our tests on over 100 crystals, our DFT code's and VASP's mean charges of an element differed by 0.01 e in the median, and by about 0.3 e at most, in perchlorates, where our DFT code's match a calculation with all the electrons."}, "notes": ["A Bader charge is not an oxidation state: in a salt it's usually smaller, and in an alloy it also counts how the atoms share the space.", "Our own script averages the atoms' charges, and gives any maximum of the density on a bond between two like atoms of a non-metal or metalloid to those atoms.", "The values leave out spin–orbit coupling.", "The remaining notes are on the crystal's structure and ground state.", "The gap of a halide in r²SCAN+rVV10 is typically 25 to 35% too narrow, by our tests.", "With spin–orbit coupling a gap in r²SCAN+rVV10 is usually too narrow, so it needn't be nearer the real one than the gap without."], "structure": {"cell": {"a": 6.856, "c": 18.874}, "sites": [["Tl", "6c", 0, 0, 0.166], ["Br", "18f", 0.0018, 0.342, 0.4153]], "relaxed_in": "r²SCAN+rVV10", "starting_structure": "a calculated one from the Alexandria database"}, "values": {"mean_charges_e": {"Tl": 1.15, "Br": -0.38}, "mean_basin_volumes_Å3": {"Tl": 19.4, "Br": 36.1}}, "ground_state": {"method": "r²SCAN+rVV10", "program": "our DFT code", "energy_above_hull_meV_per_atom": 0, "magnetic_order": "none"}, "run_times": {"this_property": ["Our DFT code, r²SCAN+rVV10 single point with Bader charges (8 atoms, 196 k-points): 26 s on 4 vCPUs (Intel Xeon)."]}}